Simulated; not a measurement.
{"formula": "Ba3PN", "space_group": "P6_3/mmc", "property": "lattice thermal conductivity", "of": {"temperature_K": 300}, "method": {"name": "harmonic phonons by finite displacements in r²SCAN+rVV10", "program": "Our DFT code for the forces and phonopy 4.13 for the interpolation, with our own scripts for the force constants and sums", "known_error": "In our tests of r²SCAN, 11 of 136 crystals with a measured structure had an imaginary mode, and in 7 crystals whose lowest mode was at 20i to 73i cm⁻¹, VASP's lay within 9 cm⁻¹ of it."}, "caution": "Some of these results are doubtful; see the notes after them.", "values": {"conductivity_W_per_m_K": null}, "structure": {"cell": {"a": 7.184, "c": 6.465}, "sites": [["Ba", "6h", 0.8336, 0.6672, 0.25], ["P", "2c", "1/3", "2/3", 0.25], ["N", "2a", 0, 0, 0]], "relaxed_in": "r²SCAN+rVV10", "starting_structure": "a calculated one from the Alexandria database"}, "ground_state": {"method": "r²SCAN+rVV10", "program": "our DFT code", "energy_above_hull_meV_per_atom": 14, "magnetic_order": "none"}, "notes_on_the_results": {"notes": ["No conductivity was calculated, since the Boltzmann equation needs every phonon to be real.", "There are imaginary modes at 3 of the 4 wavevectors that were calculated. The lowest calculated mode is 32i cm⁻¹ at Γ. It has 100% of its kinetic energy on Ba, and moves the atoms mostly perpendicular to c. Ba moves furthest. So the crystal would distort at 0 K, unless zero-point motion prevents it. Heat can make such a structure stable, which harmonic phonons can't show.", "The remaining notes are on the crystal's structure and ground state.", "The crystal lies 14 meV per atom above another structure of this formula, one from our own calculations in space group P2_1/c.", "At its size, the gap in r²SCAN+rVV10 is typically 20 to 40% too narrow, by our tests, and can be under half the real one."]}, "run_times": {"this_property": ["Our DFT code, r²SCAN+rVV10 single point (10 atoms, 6×6×6 k-mesh): 13 s on 4 vCPUs (AMD EPYC).", "Our DFT code, r²SCAN+rVV10 single point, 21 runs: from 16 s (10 atoms, 6×6×6 k-mesh) to 71 s (20 atoms, 108 k-points) on 16 vCPUs (AMD EPYC), summing to 12 min.", "Our DFT code, r²SCAN DFPT permittivity and Born charges with their ground state (10 atoms, 5×5×5 k-mesh, further k-points of its own for the field's response): 38 s on 16 vCPUs (AMD EPYC).", "phonopy, phonon spectrum and thermal properties from given force constants (10 atoms): 2 s on 4 vCPUs (AMD EPYC).", "phonopy, phonon density of states from given force constants (10 atoms): 2 s on 4 vCPUs (AMD EPYC).", "Together these used 3.5 vCPU-hours."]}}